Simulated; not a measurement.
{"formula": "MgSiO3", "space_group": "P2_1/c", "property": "point defect", "of": {"defect": "Mg vacancy", "site": ["Mg", "4e", 0.2441, 0.0127, 0.4573]}, "method": {"name": "HSE06 supercell at one k-point, with the atoms relaxed from where r²SCAN left them after a search in PBEsol, and corrected for its size, with r²SCAN's changes of energy in a larger supercell of 160 atoms", "program": "VASP 6.6.1, with our DFT code for the band gap and the permittivities, and pydefect 0.10.1 for the correction", "known_error": "This sort of defect wasn't checked systematically, but donors' levels deeper than 0.1 eV were 0.3 eV from measured ones on average, and anion vacancies' 0.5 eV; it binds localised holes less deeply than our study in r²SCAN, by up to 2 eV in the widest gaps; those tests had no larger supercell and no relaxation in the hybrid."}, "notes": ["Each charge's spin was chosen at a k-point that splits degenerate levels, and in PBEsol unless another came close there, so a higher one may be the true one. Only the nearest neighbours are listed, so longer bonds may be left out. An element's sites are numbered in the order in which the structure lists them.", "The remaining notes are on the crystal's structure and ground state.", "The gap in r²SCAN is typically 20 to 30% too narrow, by our tests."], "caution": "Some of these results are doubtful; see the notes after them.", "values": {"host_band_gap_eV": 6.73, "stable_charges": null, "transition_levels": [{"charges": "+2/+1", "above_valence_band_eV": null, "below_conduction_band_eV": null}, {"charges": "+1/-1", "above_valence_band_eV": null, "below_conduction_band_eV": null}, {"charges": "-1/-2", "above_valence_band_eV": 1.84, "below_conduction_band_eV": 4.89}], "capture_of_a_carrier": {"charge_before": -1, "captures": "electron", "zero_phonon_line_eV": 4.89, "relaxation_energy_eV": 1.45, "mean_phonon_energy_meV": 86, "huang_rhys_factor": 16.9, "classical_barrier_to_nonradiative_capture_eV": 2.05, "emission_peak_if_radiative_eV": 3.45, "emission_width_at_300_K_eV": 0.86}}, "structure": {"cell": {"a": 9.375, "b": 8.81, "c": 5.166, "beta": 103.28}, "sites": [["Mg", "4e", 0.2441, 0.0127, 0.4573], ["Mg", "4e", 0.2489, 0.6536, 0.4652], ["Si", "4e", 0.0536, 0.1629, 0.825], ["Si", "4e", 0.4567, 0.159, 0.2527], ["O", "4e", 0.1057, 0.193, 0.1543], ["O", "4e", 0.1239, 0.6604, 0.7474], ["O", "4e", 0.1344, 0.0176, 0.7447], ["O", "4e", 0.3665, 0.6604, 0.1797], ["O", "4e", 0.3769, 0.5009, 0.6979], ["O", "4e", 0.3938, 0.2185, 0.5115]], "relaxed_in": "r²SCAN", "starting_structure": "a measured one from the Crystallography Open Database"}, "ground_state": {"method": "r²SCAN", "program": "our DFT code", "energy_above_hull_meV_per_atom": 0, "magnetic_order": "none"}, "notes_on_the_results": {"notes": ["Charges from +4 to −2 were calculated, in a supercell of 80 atoms whose images lie 9.6 Å apart. There, at one mean-value k-point, away from Γ, VASP relaxed 103 defect structures with PBEsol, and then, with r²SCAN, the best at each charge that the defect held. A relaxation stops, often at its first step in the second functional, once it is predicted to gain under 4 meV more in the first or 8 meV in the second, and that gain is counted. One that runs out of steps may have up to 50 meV left. The size correction (after Kumagai and Oba) uses a static permittivity of 6.0 to 7.5 by axis. Each of two sites of Mg had its own search through the charges. The numbers here are for the site Mg1, on which the defect costs least in r²SCAN, to within 0.1 eV, in mid-gap.", "VASP then relaxed the perfect cell and eight of the defect's structures in HSE06, on the same lattice. The perfect cell's atoms moved by up to 0.01 Å, which gained 0.02 eV, and the defect's structures were given the same moves beforehand. The valence-band top is the perfect cell's highest level, moved by r²SCAN's step from its k-point to the true top. The gap of 6.73 eV is HSE06's by our DFT code on r²SCAN's structure, plus the 0.01 eV by which relaxing widened it at the cell's k-point.", "With r²SCAN, VASP also relaxed the states that are stable or nearly so in a larger supercell, of 160 atoms whose images lie 12.3 Å apart, and corrected them likewise. That changed their energies by +0.54 eV at +3, +0.55 eV at +2, +0.15 eV at +1, +0.01 eV at −1 and +0.01 eV at −2. HSE06 wasn't run in that cell, and its energies at those charges are given the same changes.", "As the Fermi level rises through the gap, the defect's charge seems to go from +2 to +1, then −1, then −2. (+2/+1) isn't settled, and came out 0.18 eV above the valence-band top and 6.56 eV below the conduction-band bottom. (+1/−1) isn't settled: at a charge of 0, a further hole may well be held like the one before it, but this method can't show by how much. Whatever that state's energy, the charges +1 and −1 cross 0.87 eV above the valence-band top and 5.87 eV below the conduction-band bottom, so the acceptor level is at least that deep. The charge of +1 may not be stable at all, since the state at a charge of 0 may lie lower. (−1/−2) lies 1.84 eV above the valence-band top and 4.89 eV below the conduction-band bottom.", "Counting from the valence-band top, the study from r²SCAN's energies, in HSE06's gap of 6.72 eV on r²SCAN's structure, has (+3/−1) unsettled at 0.29 eV; (−1/−2) at 2.87 eV. That study's energy at a charge of −1 isn't plain r²SCAN's, whose self-interaction tends to spread a carrier. The trapped hole's energy is taken from its orbital, as calculated in the same structure without that carrier. Not all of that study's levels are settled.", "At a charge of −2, its 6 nearest O (at first 1.99 to 2.40 Å away) move by 0.1 to 0.3 Å outwards. At a charge of −1, with one unpaired electron and 80% of the atoms' spin on one O, its 6 nearest O (at first 1.99 to 2.40 Å away) move about 0.15 Å outwards. At a charge of +1, with one unpaired electron and 77% of the atoms' spin on one O, one O atom nearby moves 1.8 Å, into the empty site, and then has 1 O at 1.37 Å. At a charge of +2, with two unpaired electrons and 97% of the atoms' spin on two O, one Si atom nearby moves 1.2 Å away from the site, and then has 4 O at 1.59 to 1.78 Å, while one other Si atom moves 1.2 Å away from the site, and two O have formed a bond of 1.22 Å.", "At a charge of 0, −1 and +4 the run of a structure that isn't among the stable ones in r²SCAN didn't finish soundly, and is left out.", "The defect's own relaxation in HSE06 gained 0.08 eV at +3, 0.06 eV at +2, 0.11 eV at +1, 0.02 eV at −1 and 0.01 eV at −2. With self-interaction taken out, the study in r²SCAN traps a hole 2.87 eV from the valence-band top, at a charge of −1. Methods can differ by half an eV or more on such a carrier, even on one structure.", "At a charge of −1 the defect can capture an electron from the conduction-band bottom, which frees 4.89 eV. The atoms then move, by 1.8 amu^½ Å in mass-weighted distance, and give 1.45 eV to phonons, so the emission peaks at 3.45 eV. Of that relaxation, 0.41 eV is the correction for the cell's size, mostly for the ions' polarisation beyond it. The motion and its forces are only those within the cell. By the forces that set off that motion, the phonons' mean energy is 86 meV, and so the Huang–Rhys factor is 17. That makes the band 0.83 eV wide at half its height in the cold, and 0.86 eV at 300 K. The two states' parabolas cross 2.1 eV up, which is the classical barrier to capture without light. Any error in HSE06's gap passes into these energies. Stiff modes rule the phonons' mean energy, so the Huang–Rhys factor is a lower bound. In our one test, HSE06 put the emission of C in GaN 0.6 eV too low.", "At a charge of 0 at least one starting structure didn't settle, or rearranged the whole cell, and is left out. At a charge of 0 or above, the vacancy's holes can bond the anions around it in many ways. So further starting structures brought those anions together, or moved one towards the empty site. The most promising new structures, if any, were also relaxed in r²SCAN, and count where it finds them clearly lower. A still lower one isn't ruled out. That near the valence-band top, and at so high a charge, (+2/+1) may not lie in the gap at all, given the error of the correction for the cell's size.", "The levels on the other site are only for information, and are from r²SCAN's energies in the first supercell, counted from HSE06's valence-band top. On Mg2 it costs 0.93 eV more in mid-gap, and has (+2/+1) at 0.69 eV; (+1/0) at 0.87 eV; (0/−1) at 1.09 eV; (−1/−2) at 2.13 eV.", "The study in r²SCAN has these doubts, which the hybrid hasn't tested. With the Fermi level at the valence-band top, Si on Mg's site and a distant vacancy of Si together cost 1.6 eV less, so there this vacancy may turn into such a pair.", "HSE06 often makes so wide a gap too narrow, by a few tenths of an eV or, in the widest, by over 2 eV, so levels may lie further from one edge or both than is given, and one just inside the true gap may be missed."]}, "run_times": {"this_property": ["Our DFT code, r²SCAN single point (40 atoms, 24 k-points): 24 s on 4 vCPUs (Intel Xeon 6975P-C).", "Our DFT code, HSE06 single point with band energies (40 atoms, 16 k-points, bands at 4 k-points): 3.5 min on 16 vCPUs (AMD EPYC).", "Our DFT code, r²SCAN single point with band energies (40 atoms, 54 k-points, bands at 4 k-points): 43 s on 4 vCPUs (AMD EPYC 7R13).", "Our DFT code, r²SCAN DFPT Γ-point phonons, permittivity and Born charges with their ground state (40 atoms, 24 k-points, further k-points of its own for the field's response): 2.1 min on 16 vCPUs (AMD EPYC).", "pydefect, finite-size charge corrections, 92 runs: 1 to 4 s each on 4 vCPUs, summing to 3.5 min.", "Its runs, timed or not, include those on the perfect crystal, and the semilocal search for the defect's structures."]}}